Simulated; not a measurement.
{"formula": "CoNi3Si8", "space_group": "Pm-3m", "property": "Raman spectrum", "method": {"name": "harmonic modes at Γ, from force constants by perturbation theory in r²SCAN", "program": "The DFT code, with our own scripts for the modes and their symmetries", "known_error": "In our tests on 8 metals, half of 23 measured Raman lines were met within 2.1%, but three were 13 to 15% off."}, "notes": ["The lines' areas aren't calculated.", "The k-points can move a metal's low modes far: in our tests a denser mesh raised one by half in one metal, and made a large imaginary one real in another."], "caution": "Some of these results are doubtful; see the notes after them.", "values": {"lines_allowed_by_symmetry": 4, "strongest_line_cm-1": null, "strongest_line_percent_of_area": null, "strongest_line_efficiency_1e-9_per_cm_per_sr": null, "total_efficiency_1e-9_per_cm_per_sr": null, "lines": [{"frequency_cm-1": 278, "symmetry": "T2g", "kinetic_energy_and_motion": "Si 100%"}, {"frequency_cm-1": 356, "symmetry": "T2g", "kinetic_energy_and_motion": "Si 100%"}, {"frequency_cm-1": 443, "symmetry": "Eg", "kinetic_energy_and_motion": "Si 100%; stretches Ni–Si"}, {"frequency_cm-1": 447, "symmetry": "A1g", "kinetic_energy_and_motion": "Si 100%; stretches Co–Si"}], "optical_modes_by_where_symmetry_allows_them": {"Raman": "A1g + Eg + 2T2g", "infrared": "4T1u", "neither Raman nor infrared": "A2u + Eu + T1g + 2T2u"}}, "structure": {"cell": {"a": 5.351}, "sites": [["Co", "1a", 0, 0, 0], ["Ni", "3c", 0, 0.5, 0.5], ["Si", "8g", 0.2481, 0.2481, 0.2481]], "relaxed_in": "r²SCAN", "starting_structure": "an ordered model of a disordered alloy, made by putting other elements into a structure from the Materials Project or the Crystallography Open Database and relaxing it with the learned potential PET-OMat"}, "ground_state": {"method": "r²SCAN", "program": "dft", "energy_above_hull_meV_per_atom": 0, "magnetic_order": "none"}, "notes_on_the_results": {"notes": ["In r²SCAN the crystal has no gap, so any laser would be in resonance.", "A separate calculation of its harmonic spectrum, by frozen waves, found no imaginary mode at its own wavevectors."]}, "run_times": {"this_property": ["r²SCAN DFPT Γ-point phonons with their ground state (12 atoms, 9×9×9 k-mesh): 4.2 min on 16 vCPUs (AMD EPYC)."]}}